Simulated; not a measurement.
{"formula": "Ba3B6O11(OH)2", "space_group": "Pc", "property": "Raman spectrum", "method": {"name": "harmonic modes at Γ, from force constants, Born charges and Raman tensors by perturbation theory in r²SCAN, with Placzek's formula for a powder's areas at 532 nm and 300 K, off resonance", "program": "The DFT code, with our own scripts for the modes, their symmetries and their areas", "known_error": "In our tests on 40 insulators, half of 110 measured Raman lines were met within 1.4%, and nine in ten within 7%; the line of largest area was the one that is measured strongest in 8 of 10 crystals (whose spectra we took from memory), and no efficiency was set against a measured one."}, "notes": ["Strongest means of largest area. Widths aren't calculated, and a narrow line may stand taller.", "Only a few kinds of bond are examined in naming a mode's motion, so it may also stretch others.", "Stability away from Γ wasn't calculated.", "The remaining notes are on the crystal's structure and ground state.", "The gap in r²SCAN is typically 20 to 30% too narrow, by our tests."], "caution": "Some of these results are doubtful; see the notes after them.", "structure": {"cell": {"a": 6.97, "b": 7.031, "c": 11.327, "beta": 90.2}, "sites": [["Ba", "2a", 0, 0.1451, 0], ["Ba", "2a", 0.2991, 0.2489, 0.673], ["Ba", "2a", 0.6217, 0.2318, 0.2899], ["H", "2a", 0.6217, 0.0653, 0.5855], ["H", "2a", 0.8641, 0.3762, 0.8223], ["B", "2a", 0.1699, 0.2573, 0.2894], ["B", "2a", 0.3118, 0.4958, 0.9304], ["B", "2a", 0.4893, 0.185, 0.9715], ["B", "2a", 0.6519, 0.4942, 0.0293], ["B", "2a", 0.8049, 0.2598, 0.6633], ["B", "2a", 0.9773, 0.3542, 0.4713], ["O", "2a", 0.0181, 0.2283, 0.3667], ["O", "2a", 0.1398, 0.4782, 0.5], ["O", "2a", 0.2106, 0.1375, 0.2011], ["O", "2a", 0.2852, 0.4189, 0.3098], ["O", "2a", 0.346, 0.2884, 0.9129], ["O", "2a", 0.4758, 0.4167, 0.4868], ["O", "2a", 0.494, 0.0041, 0.4645], ["O", "2a", 0.6261, 0.2838, 0.0374], ["O", "2a", 0.6713, 0.0932, 0.6664], ["O", "2a", 0.702, 0.4391, 0.6474], ["O", "2a", 0.8082, 0.4692, 0.4442], ["O", "2a", 0.9079, 0.2651, 0.7778], ["O", "2a", 0.9426, 0.2223, 0.5685]], "relaxed_in": "r²SCAN", "starting_structure": "a measured one from the Crystallography Open Database"}, "values": {"lines_allowed_by_symmetry": 141, "strongest_line_cm-1": 3051, "strongest_line_percent_of_area": 10, "strongest_line_efficiency_1e-9_per_cm_per_sr": 13, "total_efficiency_1e-9_per_cm_per_sr": 130, "lines": [{"frequency_cm-1": 53, "symmetry": "A″", "area_percent_of_strongest": 43, "kinetic_energy_and_motion": "Ba 77%, O 18%"}, {"frequency_cm-1": 59, "symmetry": "A′", "area_percent_of_strongest": 5, "kinetic_energy_and_motion": "Ba 77%, O 21%"}, {"frequency_cm-1": 62, "symmetry": "A″", "area_percent_of_strongest": 6, "kinetic_energy_and_motion": "Ba 83%, O 15%"}, {"frequency_cm-1": 65, "symmetry": "A′", "area_percent_of_strongest": 20, "kinetic_energy_and_motion": "Ba 52%, O 41%"}, {"frequency_cm-1": 68, "symmetry": "A′", "area_percent_of_strongest": 17, "kinetic_energy_and_motion": "Ba 81%, O 16%"}, {"frequency_cm-1": 71, "symmetry": "A″", "area_percent_of_strongest": 29, "kinetic_energy_and_motion": "Ba 68%, O 28%"}, {"frequency_cm-1": 78, "symmetry": "A″", "area_percent_of_strongest": 39, "kinetic_energy_and_motion": "Ba 67%, O 28%"}, {"frequency_cm-1": 87, "symmetry": "A′", "area_percent_of_strongest": 7, "kinetic_energy_and_motion": "Ba 92%"}, {"frequency_cm-1": 87, "symmetry": "A″", "area_percent_of_strongest": 7, "kinetic_energy_and_motion": "Ba 69%, O 26%"}, {"frequency_cm-1": 89, "symmetry": "A′", "area_percent_of_strongest": 7, "kinetic_energy_and_motion": "Ba 90%"}, {"frequency_cm-1": 96, "symmetry": "A″", "area_percent_of_strongest": 5, "kinetic_energy_and_motion": "Ba 95%"}, {"frequency_cm-1": 99, "symmetry": "A′", "area_percent_of_strongest": 11, "kinetic_energy_and_motion": "Ba 77%, O 18%"}, {"frequency_cm-1": 106, "symmetry": "A″", "area_percent_of_strongest": 6, "kinetic_energy_and_motion": "Ba 90%"}, {"frequency_cm-1": 107, "symmetry": "A′", "area_percent_of_strongest": 10, "kinetic_energy_and_motion": "O 52%, Ba 39%"}, {"frequency_cm-1": 111, "symmetry": "A″", "area_percent_of_strongest": 7, "kinetic_energy_and_motion": "O 49%, Ba 43%"}, {"frequency_cm-1": 112, "symmetry": "A′", "area_percent_of_strongest": 15, "kinetic_energy_and_motion": "Ba 91%"}, {"frequency_cm-1": 118, "symmetry": "A″", "area_percent_of_strongest": 3, "kinetic_energy_and_motion": "Ba 73%, O 24%"}, {"frequency_cm-1": 127, "symmetry": "A′", "area_percent_of_strongest": 6, "kinetic_energy_and_motion": "Ba 47%, O 47%"}, {"frequency_cm-1": 134, "symmetry": "A″", "area_percent_of_strongest": 15, "kinetic_energy_and_motion": "Ba 59%, O 34%"}, {"frequency_cm-1": 139, "symmetry": "A′", "area_percent_of_strongest": 4, "kinetic_energy_and_motion": "O 61%, Ba 26%"}, {"frequency_cm-1": 144, "symmetry": "A″", "area_percent_of_strongest": "<1", "kinetic_energy_and_motion": "O 68%, Ba 18%"}, {"frequency_cm-1": 147, "symmetry": "A′", "area_percent_of_strongest": 3, "kinetic_energy_and_motion": "O 62%, Ba 25%"}, {"frequency_cm-1": 148, "symmetry": "A″", "area_percent_of_strongest": 3, "kinetic_energy_and_motion": "O 54%, Ba 33%"}, {"frequency_cm-1": 154, "symmetry": "A′", "area_percent_of_strongest": 3, "kinetic_energy_and_motion": "O 70%, Ba 20%"}, {"frequency_cm-1": 164, "symmetry": "A″", "area_percent_of_strongest": 6, "kinetic_energy_and_motion": "O 69%, Ba 18%"}, {"frequency_cm-1": 165, "symmetry": "A′", "area_percent_of_strongest": 6, "kinetic_energy_and_motion": "O 68%, Ba 21%"}, {"frequency_cm-1": 168, "symmetry": "A″", "area_percent_of_strongest": 8, "kinetic_energy_and_motion": "O 81%"}, {"frequency_cm-1": 169, "symmetry": "A′", "area_percent_of_strongest": 6, "kinetic_energy_and_motion": "O 77%"}, {"frequency_cm-1": 174, "symmetry": "A″", "area_percent_of_strongest": 2, "kinetic_energy_and_motion": "O 81%"}, {"frequency_cm-1": 180, "symmetry": "A″", "area_percent_of_strongest": 2, "kinetic_energy_and_motion": "O 84%"}, {"frequency_cm-1": 182, "symmetry": "A″", "area_percent_of_strongest": 4, "kinetic_energy_and_motion": "O 82%"}, {"frequency_cm-1": 183, "symmetry": "A′", "area_percent_of_strongest": 7, "kinetic_energy_and_motion": "O 77%"}, {"frequency_cm-1": 187, "symmetry": "A′", "area_percent_of_strongest": 23, "kinetic_energy_and_motion": "O 83%"}, {"frequency_cm-1": 200, "symmetry": "A′", "area_percent_of_strongest": 41, "kinetic_energy_and_motion": "O 93%"}, {"frequency_cm-1": 208, "symmetry": "A″", "area_percent_of_strongest": 3, "kinetic_energy_and_motion": "O 85%"}, {"frequency_cm-1": 258, "symmetry": "A′", "area_percent_of_strongest": 2, "kinetic_energy_and_motion": "O 88%"}, {"frequency_cm-1": 262, "symmetry": "A″", "area_percent_of_strongest": 10, "kinetic_energy_and_motion": "O 88%"}, {"frequency_cm-1": 269, "symmetry": "A″", "area_percent_of_strongest": "<1", "kinetic_energy_and_motion": "O 87%"}, {"frequency_cm-1": 270, "symmetry": "A′", "area_percent_of_strongest": 5, "kinetic_energy_and_motion": "O 87%"}, {"frequency_cm-1": 296, "symmetry": "A′", "area_percent_of_strongest": 8, "kinetic_energy_and_motion": "O 94%"}, {"frequency_cm-1": 297, "symmetry": "A″", "area_percent_of_strongest": "<1", "kinetic_energy_and_motion": "O 93%"}, {"frequency_cm-1": 302, "symmetry": "A′", "area_percent_of_strongest": 4, "kinetic_energy_and_motion": "O 89%"}, {"frequency_cm-1": 305, "symmetry": "A″", "area_percent_of_strongest": 6, "kinetic_energy_and_motion": "O 88%"}, {"frequency_cm-1": 328, "symmetry": "A″", "area_percent_of_strongest": 3, "kinetic_energy_and_motion": "O 86%"}, {"frequency_cm-1": 332, "symmetry": "A′", "area_percent_of_strongest": 11, "kinetic_energy_and_motion": "O 85%"}, {"frequency_cm-1": 333, "symmetry": "A″", "area_percent_of_strongest": "<1", "kinetic_energy_and_motion": "O 84%"}, {"frequency_cm-1": 336, "symmetry": "A′", "area_percent_of_strongest": 19, "kinetic_energy_and_motion": "O 85%"}, {"frequency_cm-1": 355, "symmetry": "A″", "area_percent_of_strongest": 5, "kinetic_energy_and_motion": "O 92%"}, {"frequency_cm-1": 357, "symmetry": "A′", "area_percent_of_strongest": 1, "kinetic_energy_and_motion": "O 91%"}, {"frequency_cm-1": 365, "symmetry": "A″", "area_percent_of_strongest": 3, "kinetic_energy_and_motion": "O 90%"}, {"frequency_cm-1": 370, "symmetry": "A′", "area_percent_of_strongest": 5, "kinetic_energy_and_motion": "O 92%"}, {"frequency_cm-1": 386, "symmetry": "A′", "area_percent_of_strongest": 8, "kinetic_energy_and_motion": "O 92%"}, {"frequency_cm-1": 389, "symmetry": "A′", "area_percent_of_strongest": 4, "kinetic_energy_and_motion": "O 93%"}, {"frequency_cm-1": 392, "symmetry": "A″", "area_percent_of_strongest": 5, "kinetic_energy_and_motion": "O 94%"}, {"frequency_cm-1": 396, "symmetry": "A″", "area_percent_of_strongest": "<1", "kinetic_energy_and_motion": "O 91%"}, {"frequency_cm-1": 426, "symmetry": "A′", "area_percent_of_strongest": 8, "kinetic_energy_and_motion": "O 95%"}, {"frequency_cm-1": 426, "symmetry": "A″", "area_percent_of_strongest": 4, "kinetic_energy_and_motion": "O 94%"}, {"frequency_cm-1": 459, "symmetry": "A″", "area_percent_of_strongest": "<1", "kinetic_energy_and_motion": "O 85%"}, {"frequency_cm-1": 465, "symmetry": "A′", "area_percent_of_strongest": 8, "kinetic_energy_and_motion": "O 81%, B 19%"}, {"frequency_cm-1": 472, "symmetry": "A″", "area_percent_of_strongest": 5, "kinetic_energy_and_motion": "O 88%"}, {"frequency_cm-1": 473, "symmetry": "A′", "area_percent_of_strongest": 9, "kinetic_energy_and_motion": "O 90%"}, {"frequency_cm-1": 486, "symmetry": "A″", "area_percent_of_strongest": "<1", "kinetic_energy_and_motion": "O 89%"}, {"frequency_cm-1": 486, "symmetry": "A′", "area_percent_of_strongest": 21, "kinetic_energy_and_motion": "O 89%"}, {"frequency_cm-1": 491, "symmetry": "A″", "area_percent_of_strongest": 9, "kinetic_energy_and_motion": "O 91%"}, {"frequency_cm-1": 492, "symmetry": "A′", "area_percent_of_strongest": 1, "kinetic_energy_and_motion": "O 95%"}, {"frequency_cm-1": 547, "symmetry": "A″", "area_percent_of_strongest": "<1", "kinetic_energy_and_motion": "O 83%; shifts OH groups"}, {"frequency_cm-1": 553, "symmetry": "A′", "area_percent_of_strongest": 6, "kinetic_energy_and_motion": "O 82%"}, {"frequency_cm-1": 556, "symmetry": "A″", "area_percent_of_strongest": "<1", "kinetic_energy_and_motion": "O 83%, B 16%"}, {"frequency_cm-1": 558, "symmetry": "A′", "area_percent_of_strongest": 17, "kinetic_energy_and_motion": "O 81%, B 17%"}, {"frequency_cm-1": 568, "symmetry": "A′", "area_percent_of_strongest": 3, "kinetic_energy_and_motion": "O 77%, B 22%"}, {"frequency_cm-1": 569, "symmetry": "A″", "area_percent_of_strongest": "<1", "kinetic_energy_and_motion": "O 76%, B 24%"}, {"frequency_cm-1": 617, "symmetry": "A′", "area_percent_of_strongest": 3, "kinetic_energy_and_motion": "O 58%, B 39%"}, {"frequency_cm-1": 618, "symmetry": "A″", "area_percent_of_strongest": 2, "kinetic_energy_and_motion": "O 61%, B 38%"}, {"frequency_cm-1": 628, "symmetry": "A′", "area_percent_of_strongest": 3, "kinetic_energy_and_motion": "O 56%, B 38%"}, {"frequency_cm-1": 635, "symmetry": "A″", "area_percent_of_strongest": "<1", "kinetic_energy_and_motion": "O 60%, B 38%"}, {"frequency_cm-1": 646, "symmetry": "A′", "area_percent_of_strongest": "<1", "kinetic_energy_and_motion": "O 63%, B 36%"}, {"frequency_cm-1": 646, "symmetry": "A″", "area_percent_of_strongest": "<1", "kinetic_energy_and_motion": "O 61%, B 37%"}, {"frequency_cm-1": 694, "symmetry": "A′", "area_percent_of_strongest": 5, "kinetic_energy_and_motion": "O 75%, B 23%"}, {"frequency_cm-1": 698, "symmetry": "A″", "area_percent_of_strongest": "<1", "kinetic_energy_and_motion": "O 72%, B 28%"}, {"frequency_cm-1": 701, "symmetry": "A′", "area_percent_of_strongest": 7, "kinetic_energy_and_motion": "O 75%, B 21%"}, {"frequency_cm-1": 705, "symmetry": "A″", "area_percent_of_strongest": "<1", "kinetic_energy_and_motion": "B 46%, O 45%"}, {"frequency_cm-1": 708, "symmetry": "A′", "area_percent_of_strongest": 2, "kinetic_energy_and_motion": "B 56%, O 39%"}, {"frequency_cm-1": 710, "symmetry": "A″", "area_percent_of_strongest": 1, "kinetic_energy_and_motion": "O 74%, B 24%"}, {"frequency_cm-1": 719, "symmetry": "A′", "area_percent_of_strongest": 4, "kinetic_energy_and_motion": "O 88%"}, {"frequency_cm-1": 720, "symmetry": "A″", "area_percent_of_strongest": "<1", "kinetic_energy_and_motion": "O 90%"}, {"frequency_cm-1": 729, "symmetry": "A″", "area_percent_of_strongest": "<1", "kinetic_energy_and_motion": "B 47%, O 40%"}, {"frequency_cm-1": 730, "symmetry": "A′", "area_percent_of_strongest": 3, "kinetic_energy_and_motion": "B 50%, O 42%"}, {"frequency_cm-1": 745, "symmetry": "A′", "area_percent_of_strongest": 1, "kinetic_energy_and_motion": "O 68%, B 27%"}, {"frequency_cm-1": 747, "symmetry": "A″", "area_percent_of_strongest": "<1", "kinetic_energy_and_motion": "O 49%, H 28%, B 23%"}, {"frequency_cm-1": 759, "symmetry": "A″", "area_percent_of_strongest": "<1", "kinetic_energy_and_motion": "O 39%, H 36%, B 25%"}, {"frequency_cm-1": 764, "symmetry": "A′", "area_percent_of_strongest": 2, "kinetic_energy_and_motion": "H 55%, O 30%, B 15%; turns OH groups"}, {"frequency_cm-1": 775, "symmetry": "A′", "area_percent_of_strongest": "<1", "kinetic_energy_and_motion": "O 60%, B 33%"}, {"frequency_cm-1": 775, "symmetry": "A″", "area_percent_of_strongest": "<1", "kinetic_energy_and_motion": "O 64%, B 33%"}, {"frequency_cm-1": 829, "symmetry": "A′", "area_percent_of_strongest": "<1", "kinetic_energy_and_motion": "O 60%, B 39%; stretches B–O"}, {"frequency_cm-1": 830, "symmetry": "A″", "area_percent_of_strongest": 2, "kinetic_energy_and_motion": "O 61%, B 38%; stretches B–O"}, {"frequency_cm-1": 881, "symmetry": "A′", "area_percent_of_strongest": 1, "kinetic_energy_and_motion": "B 54%, O 45%; stretches B–O"}, {"frequency_cm-1": 882, "symmetry": "A″", "area_percent_of_strongest": "<1", "kinetic_energy_and_motion": "B 55%, O 45%; stretches B–O"}, {"frequency_cm-1": 898, "symmetry": "A″", "area_percent_of_strongest": "<1", "kinetic_energy_and_motion": "B 54%, O 45%; stretches B–O"}, {"frequency_cm-1": 901, "symmetry": "A′", "area_percent_of_strongest": 3, "kinetic_energy_and_motion": "B 55%, O 45%; stretches B–O"}, {"frequency_cm-1": 907, "symmetry": "A′", "area_percent_of_strongest": 2, "kinetic_energy_and_motion": "O 56%, B 42%; stretches B–O"}, {"frequency_cm-1": 916, "symmetry": "A″", "area_percent_of_strongest": "<1", "kinetic_energy_and_motion": "O 59%, B 37%; stretches B–O"}, {"frequency_cm-1": 922, "symmetry": "A′", "area_percent_of_strongest": 7, "kinetic_energy_and_motion": "B 61%, O 38%; stretches B–O"}, {"frequency_cm-1": 928, "symmetry": "A″", "area_percent_of_strongest": "<1", "kinetic_energy_and_motion": "B 54%, O 44%; stretches B–O"}, {"frequency_cm-1": 937, "symmetry": "A′", "area_percent_of_strongest": 4, "kinetic_energy_and_motion": "B 56%, O 43%; stretches B–O"}, {"frequency_cm-1": 938, "symmetry": "A″", "area_percent_of_strongest": 2, "kinetic_energy_and_motion": "B 60%, O 39%; stretches B–O"}, {"frequency_cm-1": 943, "symmetry": "A″", "area_percent_of_strongest": "<1", "kinetic_energy_and_motion": "O 58%, B 42%; stretches B–O"}, {"frequency_cm-1": 944, "symmetry": "A′", "area_percent_of_strongest": 1, "kinetic_energy_and_motion": "O 55%, B 43%; stretches B–O"}, {"frequency_cm-1": 965, "symmetry": "A′", "area_percent_of_strongest": 7, "kinetic_energy_and_motion": "B 54%, O 45%; stretches B–O"}, {"frequency_cm-1": 975, "symmetry": "A″", "area_percent_of_strongest": 2, "kinetic_energy_and_motion": "O 63%, B 37%; stretches B–O"}, {"frequency_cm-1": 986, "symmetry": "A″", "area_percent_of_strongest": 1, "kinetic_energy_and_motion": "B 67%, O 29%; stretches B–O"}, {"frequency_cm-1": 991, "symmetry": "A′", "area_percent_of_strongest": 4, "kinetic_energy_and_motion": "O 52%, B 45%; stretches B–O"}, {"frequency_cm-1": 1004, "symmetry": "A′", "area_percent_of_strongest": 1, "kinetic_energy_and_motion": "B 59%, O 39%; stretches B–O"}, {"frequency_cm-1": 1020, "symmetry": "A″", "area_percent_of_strongest": "<1", "kinetic_energy_and_motion": "B 67%, O 30%; stretches B–O"}, {"frequency_cm-1": 1023, "symmetry": "A′", "area_percent_of_strongest": 2, "kinetic_energy_and_motion": "B 56%, O 36%; stretches B–O"}, {"frequency_cm-1": 1041, "symmetry": "A′", "area_percent_of_strongest": 6, "kinetic_energy_and_motion": "B 52%, O 33%; stretches B–O"}, {"frequency_cm-1": 1042, "symmetry": "A″", "area_percent_of_strongest": 2, "kinetic_energy_and_motion": "B 41%, O 34%, H 24%; stretches B–O"}, {"frequency_cm-1": 1053, "symmetry": "A″", "area_percent_of_strongest": 2, "kinetic_energy_and_motion": "B 50%, O 36%; stretches B–O"}, {"frequency_cm-1": 1054, "symmetry": "A′", "area_percent_of_strongest": 11, "kinetic_energy_and_motion": "B 54%, O 24%, H 22%; stretches B–O"}, {"frequency_cm-1": 1067, "symmetry": "A″", "area_percent_of_strongest": 2, "kinetic_energy_and_motion": "B 70%, O 26%; stretches B–O"}, {"frequency_cm-1": 1075, "symmetry": "A′", "area_percent_of_strongest": 1, "kinetic_energy_and_motion": "B 65%, O 25%; stretches B–O"}, {"frequency_cm-1": 1083, "symmetry": "A″", "area_percent_of_strongest": "<1", "kinetic_energy_and_motion": "H 47%, B 33%, O 20%; stretches B–O"}, {"frequency_cm-1": 1087, "symmetry": "A′", "area_percent_of_strongest": 8, "kinetic_energy_and_motion": "H 41%, B 36%, O 23%; stretches B–O"}, {"frequency_cm-1": 1099, "symmetry": "A″", "area_percent_of_strongest": "<1", "kinetic_energy_and_motion": "B 61%, O 30%; stretches B–O"}, {"frequency_cm-1": 1112, "symmetry": "A′", "area_percent_of_strongest": 2, "kinetic_energy_and_motion": "B 59%, O 27%; stretches B–O"}, {"frequency_cm-1": 1118, "symmetry": "A″", "area_percent_of_strongest": 2, "kinetic_energy_and_motion": "B 61%, O 29%; stretches B–O"}, {"frequency_cm-1": 1207, "symmetry": "A″", "area_percent_of_strongest": "<1", "kinetic_energy_and_motion": "B 67%, O 30%; stretches B–O"}, {"frequency_cm-1": 1211, "symmetry": "A′", "area_percent_of_strongest": "<1", "kinetic_energy_and_motion": "B 66%, O 30%; stretches B–O"}, {"frequency_cm-1": 1262, "symmetry": "A′", "area_percent_of_strongest": 3, "kinetic_energy_and_motion": "B 63%, O 33%; stretches B–O"}, {"frequency_cm-1": 1263, "symmetry": "A″", "area_percent_of_strongest": 2, "kinetic_energy_and_motion": "B 61%, O 30%; stretches B–O"}, {"frequency_cm-1": 1300, "symmetry": "A′", "area_percent_of_strongest": 5, "kinetic_energy_and_motion": "H 80%; turns OH groups"}, {"frequency_cm-1": 1308, "symmetry": "A″", "area_percent_of_strongest": 4, "kinetic_energy_and_motion": "H 78%; turns OH groups"}, {"frequency_cm-1": 1318, "symmetry": "A′", "area_percent_of_strongest": 3, "kinetic_energy_and_motion": "H 76%, B 16%; turns OH groups"}, {"frequency_cm-1": 1321, "symmetry": "A″", "area_percent_of_strongest": "<1", "kinetic_energy_and_motion": "H 73%, B 19%; turns OH groups"}, {"frequency_cm-1": 1385, "symmetry": "A′", "area_percent_of_strongest": 11, "kinetic_energy_and_motion": "B 73%, O 26%; stretches B–O"}, {"frequency_cm-1": 1405, "symmetry": "A″", "area_percent_of_strongest": 4, "kinetic_energy_and_motion": "B 72%, O 27%; stretches B–O"}, {"frequency_cm-1": 1413, "symmetry": "A′", "area_percent_of_strongest": 32, "kinetic_energy_and_motion": "B 72%, O 27%; stretches B–O"}, {"frequency_cm-1": 1418, "symmetry": "A″", "area_percent_of_strongest": 2, "kinetic_energy_and_motion": "B 71%, O 27%; stretches B–O"}, {"frequency_cm-1": 3051, "symmetry": "A′", "area_percent_of_strongest": 100, "kinetic_energy_and_motion": "H 93%; stretches O–H"}, {"frequency_cm-1": 3067, "symmetry": "A″", "area_percent_of_strongest": 21, "kinetic_energy_and_motion": "H 93%; stretches O–H"}, {"frequency_cm-1": 3425, "symmetry": "A′", "area_percent_of_strongest": 84, "kinetic_energy_and_motion": "H 94%; stretches O–H"}, {"frequency_cm-1": 3431, "symmetry": "A″", "area_percent_of_strongest": 30, "kinetic_energy_and_motion": "H 94%; stretches O–H"}], "optical_modes_by_where_symmetry_allows_them": {"Raman and infrared": "70A′ + 71A″"}, "mean_electronic_permittivity": 2.83}, "ground_state": {"method": "r²SCAN", "program": "dft", "energy_above_hull_meV_per_atom": 0, "magnetic_order": "none"}, "notes_on_the_results": {"notes": ["The line at 3425 cm⁻¹ is 84% as strong as the strongest, so a small error could make them change places.", "In the vibration at 3051 cm⁻¹, with the largest move of an atom taken as 0.1 Å, the first-order changes of length include 0.00 to +0.11 Å for O–H (0.98 to 1.00 Å long).", "For the three strongest lines, the sites with at least 15% of the kinetic energy are: H1 (93%) in the A′ line at 3051 cm⁻¹; H2 (94%) in the A′ line at 3425 cm⁻¹; Ba1 (56%) in the A″ line at 53 cm⁻¹. An element's sites are numbered in the structure's order.", "Polar modes are given at their transverse frequencies, with only the Raman area that is scattered within about 15 cm⁻¹ of those. Their longitudinal and oblique waves scatter at other frequencies, up to 3437 cm⁻¹, and are left out of the lines, the total and the shares."]}, "run_times": {"this_property": ["r²SCAN DFPT Γ-point phonons, permittivity and Born charges with their ground state (48 atoms, 18 k-points, further k-points of its own for the field's response): 3.6 min on 16 vCPUs (Intel Xeon).", "r²SCAN DFPT Raman tensors and χ⁽²⁾ with their ground state (48 atoms, 18 k-points, further k-points of its own for the field's response): 3.1 min on 16 vCPUs (Intel Xeon).", "Together these used 1.8 vCPU-hours."]}}